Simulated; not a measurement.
{"series": "Responses to fields and strains: Fluorite oxides with 4 Y on cation sites and 4 Nb on cation sites, in a cell of 32 formula units, stress-free", "what_changes": "the host", "about": "These values are gathered from the members' own records, and the series may have further members that aren't given here. A pair of members is compared in the methods that have both. The methods disagree on it if two put it in opposite orders, each by more than any stated margin, and it's otherwise too close to tell if one is within that margin. Signs are counted likewise. A percentage is null where the mean size is within the margin. Agreement between methods doesn't show that they're right.", "quantities": [{"quantity": "the polar phase's mean static permittivity", "methods_and_checks": ["DFT, for one domain at 0 K, from structures that the learned potential PET-MAD proposed. Each functional has its own relaxations. Against measurements, the static permittivity of stress-free cells in r²SCAN+rVV10 had errors of −31 to +145% (8 values) in HfO2 and its alloys and −11 to +27% (6 values) in ZrO2 and its alloys."], "members": [{"member": "Hf0.5Zr0.5O2", "r²SCAN+rVV10": 25.4, "r²SCAN": 26.6, "PBEsol": 26.8, "LDA": 24.8, "HSE06": 26.0}, {"member": "HfO2", "r²SCAN+rVV10": 23.6, "r²SCAN": 24.7, "PBEsol": 25.0, "LDA": 23.4, "HSE06": 24.1}, {"member": "ZrO2", "r²SCAN+rVV10": 27.5, "r²SCAN": 29.1, "PBEsol": 28.8, "LDA": 26.4, "HSE06": 28.8}], "agreement": {"margin": 0.3, "all methods": {"on_each_member's_sign": {"agree": 3, "disagree": 0}, "on_each_pair's_order": {"agree": 3, "disagree": 0}}, "r²SCAN against r²SCAN+rVV10": {"on_each_member's_sign": {"agree": 3, "disagree": 0}, "on_each_pair's_order": {"agree": 3, "disagree": 0}, "mean_difference": 1.3, "mean_absolute_difference_as_percent_of_the_mean_size": 5.1, "mean_absolute_difference_in_changes_between_members_as_percent_of_their_mean_size": 12.8}, "PBEsol against r²SCAN+rVV10": {"on_each_member's_sign": {"agree": 3, "disagree": 0}, "on_each_pair's_order": {"agree": 3, "disagree": 0}, "mean_difference": 1.37, "mean_absolute_difference_as_percent_of_the_mean_size": 5.4, "mean_absolute_difference_in_changes_between_members_as_percent_of_their_mean_size": 2.6}, "LDA against r²SCAN+rVV10": {"on_each_member's_sign": {"agree": 3, "disagree": 0}, "on_each_pair's_order": {"agree": 3, "disagree": 0}, "mean_difference": -0.633, "mean_absolute_difference_as_percent_of_the_mean_size": 2.5, "mean_absolute_difference_in_changes_between_members_as_percent_of_their_mean_size": 23.1}, "HSE06 against r²SCAN+rVV10": {"on_each_member's_sign": {"agree": 3, "disagree": 0}, "on_each_pair's_order": {"agree": 3, "disagree": 0}, "mean_difference": 0.8, "mean_absolute_difference_as_percent_of_the_mean_size": 3.1, "mean_absolute_difference_in_changes_between_members_as_percent_of_their_mean_size": 20.5}}}, {"quantity": "the polar phase's e33, in C/m²", "methods_and_checks": ["DFT, for one domain at 0 K, from structures that the learned potential PET-MAD proposed. Each functional has its own relaxations. Signs are for an axis along the polarisation, as counted from the fluorite structure. This quantity wasn't checked against measurements in HfO2 or ZrO2."], "members": [{"member": "Hf0.5Zr0.5O2", "r²SCAN+rVV10": -1.81, "r²SCAN": -1.76, "PBEsol": -1.66, "LDA": -1.81, "HSE06": -1.82}, {"member": "HfO2", "r²SCAN+rVV10": -1.64, "r²SCAN": -1.58, "PBEsol": -1.53, "LDA": -1.65, "HSE06": -1.66}, {"member": "ZrO2", "r²SCAN+rVV10": -2.07, "r²SCAN": -2.08, "PBEsol": -1.84, "LDA": -2.01, "HSE06": -2.23}], "agreement": {"margin": 0.015, "all methods": {"on_each_member's_sign": {"agree": 3, "disagree": 0}, "on_each_pair's_order": {"agree": 3, "disagree": 0}}, "r²SCAN against r²SCAN+rVV10": {"on_each_member's_sign": {"agree": 3, "disagree": 0}, "on_each_pair's_order": {"agree": 3, "disagree": 0}, "mean_difference": 0.0333, "mean_absolute_difference_as_percent_of_the_mean_size": 2.2, "mean_absolute_difference_in_changes_between_members_as_percent_of_their_mean_size": 16.3}, "PBEsol against r²SCAN+rVV10": {"on_each_member's_sign": {"agree": 3, "disagree": 0}, "on_each_pair's_order": {"agree": 3, "disagree": 0}, "mean_difference": 0.163, "mean_absolute_difference_as_percent_of_the_mean_size": 8.9, "mean_absolute_difference_in_changes_between_members_as_percent_of_their_mean_size": 27.9}, "LDA against r²SCAN+rVV10": {"on_each_member's_sign": {"agree": 3, "disagree": 0}, "on_each_pair's_order": {"agree": 3, "disagree": 0}, "mean_difference": 0.0167, "mean_absolute_difference_as_percent_of_the_mean_size": 1.3, "mean_absolute_difference_in_changes_between_members_as_percent_of_their_mean_size": 16.3}, "HSE06 against r²SCAN+rVV10": {"on_each_member's_sign": {"agree": 3, "disagree": 0}, "on_each_pair's_order": {"agree": 3, "disagree": 0}, "mean_difference": -0.0633, "mean_absolute_difference_as_percent_of_the_mean_size": 3.4, "mean_absolute_difference_in_changes_between_members_as_percent_of_their_mean_size": 34.9}}}, {"quantity": "the polar phase's d33 with its plane clamped, in pm/V", "methods_and_checks": ["DFT, for one domain at 0 K, from structures that the learned potential PET-MAD proposed. Each functional has its own relaxations. Signs are for an axis along the polarisation, as counted from the fluorite structure. This quantity wasn't checked against measurements in HfO2 or ZrO2."], "members": [{"member": "Hf0.5Zr0.5O2", "r²SCAN+rVV10": -5.04, "r²SCAN": -4.87, "PBEsol": -4.76, "LDA": -5.01, "HSE06": -5.01}, {"member": "HfO2", "r²SCAN+rVV10": -4.41, "r²SCAN": -4.23, "PBEsol": -4.26, "LDA": -4.45, "HSE06": -4.44}, {"member": "ZrO2", "r²SCAN+rVV10": -5.99, "r²SCAN": -6.04, "PBEsol": -5.45, "LDA": -5.75, "HSE06": -6.54}], "agreement": {"margin": 0.05, "all methods": {"on_each_member's_sign": {"agree": 3, "disagree": 0}, "on_each_pair's_order": {"agree": 3, "disagree": 0}}, "r²SCAN against r²SCAN+rVV10": {"on_each_member's_sign": {"agree": 3, "disagree": 0}, "on_each_pair's_order": {"agree": 3, "disagree": 0}, "mean_difference": 0.1, "mean_absolute_difference_as_percent_of_the_mean_size": 2.6, "mean_absolute_difference_in_changes_between_members_as_percent_of_their_mean_size": 14.6}, "PBEsol against r²SCAN+rVV10": {"on_each_member's_sign": {"agree": 3, "disagree": 0}, "on_each_pair's_order": {"agree": 3, "disagree": 0}, "mean_difference": 0.323, "mean_absolute_difference_as_percent_of_the_mean_size": 6.3, "mean_absolute_difference_in_changes_between_members_as_percent_of_their_mean_size": 24.7}, "LDA against r²SCAN+rVV10": {"on_each_member's_sign": {"agree": 3, "disagree": 0}, "on_each_pair's_order": {"agree": 3, "disagree": 0}, "mean_difference": 0.0767, "mean_absolute_difference_as_percent_of_the_mean_size": 2.0, "mean_absolute_difference_in_changes_between_members_as_percent_of_their_mean_size": 17.7}, "HSE06 against r²SCAN+rVV10": {"on_each_member's_sign": {"agree": 3, "disagree": 0}, "on_each_pair's_order": {"agree": 3, "disagree": 0}, "mean_difference": -0.183, "mean_absolute_difference_as_percent_of_the_mean_size": 4.0, "mean_absolute_difference_in_changes_between_members_as_percent_of_their_mean_size": 36.7}}}, {"quantity": "the tetragonal phase's mean static permittivity", "methods_and_checks": ["DFT, for one domain at 0 K, from structures that the learned potential PET-MAD proposed. Each functional has its own relaxations. Against measurements, the static permittivity of stress-free cells in r²SCAN+rVV10 had errors of −31 to +145% (8 values) in HfO2 and its alloys and −11 to +27% (6 values) in ZrO2 and its alloys."], "members": [{"member": "Hf0.5Zr0.5O2", "r²SCAN+rVV10": 36.3, "r²SCAN": 38.9, "PBEsol": 38.5, "LDA": 35.7, "HSE06": 36.5}, {"member": "HfO2", "note": "In r²SCAN+rVV10, r²SCAN, PBEsol and HSE06 the tetragonal cell has distorted with the cell's own period, and only 79% of the Hf and Zr that could have eight bonds keep them. That can halve its permittivity.", "r²SCAN+rVV10": 37.0, "r²SCAN": 39.2, "PBEsol": 40.1, "LDA": 35.4, "HSE06": 36.4}, {"member": "ZrO2", "r²SCAN+rVV10": 35.6, "r²SCAN": 37.4, "PBEsol": 38.3, "LDA": 36.0, "HSE06": 36.2}], "agreement": {"margin": 0.4, "all methods": {"on_each_member's_sign": {"agree": 3, "disagree": 0}, "on_each_pair's_order": {"agree": 0, "disagree": 1, "too_close_to_tell": 2}}, "r²SCAN against r²SCAN+rVV10": {"on_each_member's_sign": {"agree": 3, "disagree": 0}, "on_each_pair's_order": {"agree": 2, "disagree": 0, "too_close_to_tell": 1}, "mean_difference": 2.2, "mean_absolute_difference_as_percent_of_the_mean_size": 6.1, "mean_absolute_difference_in_changes_between_members_as_percent_of_their_mean_size": 57.1}, "PBEsol against r²SCAN+rVV10": {"on_each_member's_sign": {"agree": 3, "disagree": 0}, "on_each_pair's_order": {"agree": 2, "disagree": 0, "too_close_to_tell": 1}, "mean_difference": 2.67, "mean_absolute_difference_as_percent_of_the_mean_size": 7.3, "mean_absolute_difference_in_changes_between_members_as_percent_of_their_mean_size": 64.3}, "LDA against r²SCAN+rVV10": {"on_each_member's_sign": {"agree": 3, "disagree": 0}, "on_each_pair's_order": {"agree": 0, "disagree": 1, "too_close_to_tell": 2}, "mean_difference": -0.6, "mean_absolute_difference_as_percent_of_the_mean_size": 2.4, "mean_absolute_difference_in_changes_between_members_as_percent_of_their_mean_size": 142.9}, "HSE06 against r²SCAN+rVV10": {"on_each_member's_sign": {"agree": 3, "disagree": 0}, "on_each_pair's_order": {"agree": 0, "disagree": 0, "too_close_to_tell": 3}, "mean_difference": 0.0667, "mean_absolute_difference_as_percent_of_the_mean_size": 1.3, "mean_absolute_difference_in_changes_between_members_as_percent_of_their_mean_size": 85.7}}}, {"quantity": "the monoclinic phase's mean static permittivity", "methods_and_checks": ["DFT, for one domain at 0 K, from structures that the learned potential PET-MAD proposed. Each functional has its own relaxations. Against measurements, the static permittivity of stress-free cells in r²SCAN+rVV10 had errors of −31 to +145% (8 values) in HfO2 and its alloys and −11 to +27% (6 values) in ZrO2 and its alloys."], "members": [{"member": "Hf0.5Zr0.5O2", "r²SCAN+rVV10": 20.2, "r²SCAN": 20.5, "PBEsol": 21.1, "LDA": 19.9, "HSE06": 19.7}, {"member": "HfO2", "r²SCAN+rVV10": 19.2, "r²SCAN": 19.6, "PBEsol": 20.1, "LDA": 19.1, "HSE06": 18.9}, {"member": "ZrO2", "r²SCAN+rVV10": 21.3, "r²SCAN": 21.5, "PBEsol": 22.1, "LDA": 20.8, "HSE06": 20.7}], "agreement": {"margin": 0.2, "all methods": {"on_each_member's_sign": {"agree": 3, "disagree": 0}, "on_each_pair's_order": {"agree": 3, "disagree": 0}}, "r²SCAN against r²SCAN+rVV10": {"on_each_member's_sign": {"agree": 3, "disagree": 0}, "on_each_pair's_order": {"agree": 3, "disagree": 0}, "mean_difference": 0.3, "mean_absolute_difference_as_percent_of_the_mean_size": 1.5, "mean_absolute_difference_in_changes_between_members_as_percent_of_their_mean_size": 9.5}, "PBEsol against r²SCAN+rVV10": {"on_each_member's_sign": {"agree": 3, "disagree": 0}, "on_each_pair's_order": {"agree": 3, "disagree": 0}, "mean_difference": 0.867, "mean_absolute_difference_as_percent_of_the_mean_size": 4.3, "mean_absolute_difference_in_changes_between_members_as_percent_of_their_mean_size": 4.8}, "LDA against r²SCAN+rVV10": {"on_each_member's_sign": {"agree": 3, "disagree": 0}, "on_each_pair's_order": {"agree": 3, "disagree": 0}, "mean_difference": -0.3, "mean_absolute_difference_as_percent_of_the_mean_size": 1.5, "mean_absolute_difference_in_changes_between_members_as_percent_of_their_mean_size": 19.0}, "HSE06 against r²SCAN+rVV10": {"on_each_member's_sign": {"agree": 3, "disagree": 0}, "on_each_pair's_order": {"agree": 3, "disagree": 0}, "mean_difference": -0.467, "mean_absolute_difference_as_percent_of_the_mean_size": 2.3, "mean_absolute_difference_in_changes_between_members_as_percent_of_their_mean_size": 14.3}}}]}